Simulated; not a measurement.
{"formula": "Ba2CoRhGa6", "space_group": "R-3m", "property": "surface energy and work function", "of": {"face": "(1 0 -1 1)", "termination": "half a plane of Rh, with Ga at 0.93 Å beneath it as cut"}, "method": {"name": "r²SCAN on a slab", "program": "dft"}, "notes": ["The cut leaves half of one plane on each side, and a face that ends in a whole plane can have very different values.", "The cut breaks 15.1 Ba–Ga (3.44 to 3.52 Å), 10.1 Ga–Ga (2.77 Å), 7.6 Rh–Ga (2.51 to 2.52 Å) and 2.5 Ba–Ba (4.04 Å) bonds per nm², for the two new faces together.", "The slab is bare and stoichiometric. A learned potential (PET-OMat) chose its cut and starting positions, from which r²SCAN relaxed it.", "The remaining notes are on the crystal's structure and ground state.", "r²SCAN puts the magnetic metals Cr, Fe and Co too low in energy beside many of their compounds, so one that has been made can seem unstable, most of all where that element is among its competing phases.", "r²SCAN can give a metal moments that are too large, or that the real one lacks, and can choose the wrong order."], "caution": "Some of these results are doubtful; see the notes after them.", "structure": {"cell": {"a": 6.459, "c": 17.547}, "sites": [["Ba", "6c", 0, 0, 0.2108], ["Co", "3a", 0, 0, 0], ["Rh", "3b", 0, 0, 0.5], ["Ga", "18h", 0.1429, 0.8571, 0.6107]], "relaxed_in": "r²SCAN", "starting_structure": "a calculated one from the Alexandria database", "slab": {"atoms": 80, "thickness_A": 10.7, "surface_cell": {"a": 11.47, "b": 13.88, "gamma": 94.6}}}, "values": {"surface_energy_J_per_m2": null, "work_function_eV": null}, "ground_state": {"method": "r²SCAN", "program": "dft", "energy_above_hull_meV_per_atom": 33, "magnetic_order": "antiferromagnetic"}, "notes_on_the_results": {"notes": ["More than 3.5 Å below the face, neighbouring atoms move 0.6 Å against each other as the slab relaxes, so it may no longer be a piece of this crystal. So its figures are unreliable, and none is given as a value."], "on_the_method": {"known_error": "None applies, since it gives no value."}}, "run_times": {"this_property": ["The learned potential PET-OMat, first guess at the structure, which DFT may not use (20 atoms): 10 s on 4 vCPUs (AMD EPYC).", "The learned potential PET-OMat, screening and relaxations of candidate slabs, 4 runs: from 83 s (at most 96 atoms, 1 face) to 3.7 min (at most 96 atoms, 9 faces) on 16 vCPUs, summing to 9.5 min.", "r²SCAN relaxation in a fixed cell, 4 runs (spin-polarised, cell with vacuum): from 4.2 min (40 atoms, 24 k-points, 7 steps) to 14 min (40 atoms, 24 k-points, 10 steps) on 16 vCPUs, summing to 35 min.", "r²SCAN relaxation in a fixed cell, 3 runs (80 atoms, 12 k-points, spin-polarised, cell with vacuum): from 13 min (10 steps) to 37 min (9 steps) on 32 vCPUs, summing to 75 min.", "r²SCAN single point, 12 runs (spin-polarised): from 58 s (20 atoms, 540 k-points) to 28 min (80 atoms, 20 k-points, cell with vacuum) on 16 vCPUs, summing to 82 min.", "Together these used 74 vCPU-hours.", "These runs were for 6 cuts of its faces together."]}}